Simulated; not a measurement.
{"formula": "Ba4HfAs4", "space_group": "P4_2/nmc", "property": "lattice thermal conductivity", "of": {"temperature_K": 600}, "method": {"name": "the phonons' Boltzmann equation with three-phonon, four-phonon and isotope scattering, and wave-like tunnelling between branches, on forces from r²SCAN+rVV10", "program": "The DFT code, phono3py 4.13 and FourPhonon 1.3, with our own scripts for the force constants", "known_error": "In our test of r²SCAN near 300 K on 7 crystals with such strongly damped phonons, it was typically a factor of 1.4 from the measured value, and mostly too low."}, "notes": ["The crystal is taken as perfectly ordered, and any mixing of its elements on one kind of site, as in a solid solution, would usually lower the conductivity, and greatly if their masses differ widely.", "The conductivity is a mean over directions, for the perfect lattice as it is at 0 K, whether or not that survives to this temperature.", "The force constants were fitted to the forces in 66 randomly displaced supercells, with Born charges found by perturbation theory with r²SCAN.", "The strongest bonds set the cubic forces' share, which says little of a loosely held atom.", "The carriers' medians are weighted by the heat that each mode carries, and that of the free path needn't be the product of the other two. These medians follow whichever modes still carry the heat, so more scattering can raise them.", "Branches are counted from the lowest at each wavevector.", "The phonons' mesh has 441 wavevectors, and a listed mode's share of the heat is that of all its equivalent wavevectors together. The modes nearest Γ also stand for the longer waves that the mesh misses, so their shares, and those of the lowest frequencies, depend on the mesh.", "Tunnelling between branches is in the conductivity, and is left out of the shares of the heat and of the medians.", "Wavevectors q are in the reciprocal axes of the conventional cell.", "The values leave out spin–orbit coupling."], "caution": "Some of these results are doubtful; see the notes after them.", "values": {"conductivity_W_per_m_K": 0.7, "conductivity_by_axis_W_per_m_K": {"a": 0.7, "b": 0.7, "c": 0.7}, "isotopically_pure_conductivity_W_per_m_K": 0.7, "conductivity_in_100_nm_grains_W_per_m_K": 0.58, "conductivity_by_axis_within_one_100_nm_grain_W_per_m_K": {"a": 0.58, "b": 0.58, "c": 0.56}, "frequency_below_which_heat_is_carried_in_100_nm_grains_cm-1": {"50%": 30, "90%": 77}, "percent_of_heat_by_the_lowest_three_branches_in_100_nm_grains": 62, "lattice_thermal_diffusivity_mm2_per_s": 0.59, "isochoric_heat_capacity_MJ_per_m3_K": 1.18, "heat_carriers": {"median_free_path_nm": 16, "median_speed_km_per_s": 1.6, "median_lifetime_ps": 7.9, "percent_of_heat_capacity_that_carries_half_the_heat": 0.69}, "frequency_below_which_heat_is_carried_cm-1": {"50%": 25, "90%": 71}, "percent_of_heat_by_frequency_cm-1": {"0 to 10": 11, "10 to 20": 26, "20 to 30": 21, "30 to 40": 13, "40 to 50": 6, "50 to 60": 6, "60 to 70": 5, "70 to 80": 3, "80 to 90": 2, "90 to 100": 2, "over 100": 3}, "percent_of_heat_by_branch": {"1": 28, "2": 20, "3": 22, "4": 4, "5": 1, "6": 1, "7 to 54": 23}, "modes_that_carry_the_most_heat": [{"branch": 3, "at": "q = (1/7, 0, 1/9)", "equivalent_wavevectors": 8, "frequency_cm-1": 24, "speed_km_per_s": 3.2, "lifetime_ps": 16, "percent_of_heat": 6.0}, {"branch": 1, "at": "q = (1/7, 0, 0)", "equivalent_wavevectors": 4, "frequency_cm-1": 9, "speed_km_per_s": 1.7, "lifetime_ps": 89, "percent_of_heat": 5.3}, {"branch": 3, "at": "q = (1/7, 0, 0)", "equivalent_wavevectors": 4, "frequency_cm-1": 17, "speed_km_per_s": 3.2, "lifetime_ps": 23, "percent_of_heat": 4.9}, {"branch": 1, "at": "q = (0, 0, 1/9)", "equivalent_wavevectors": 2, "frequency_cm-1": 9, "speed_km_per_s": 1.7, "lifetime_ps": 97, "percent_of_heat": 2.9}, {"branch": 2, "at": "q = (0, 0, 1/9)", "equivalent_wavevectors": 2, "frequency_cm-1": 9, "speed_km_per_s": 1.7, "lifetime_ps": 97, "percent_of_heat": 2.9}, {"branch": 1, "at": "q = (1/7, 1/7, 1/9)", "equivalent_wavevectors": 8, "frequency_cm-1": 14, "speed_km_per_s": 1.6, "lifetime_ps": 27, "percent_of_heat": 2.3}, {"branch": 2, "at": "q = (1/7, 1/7, 0)", "equivalent_wavevectors": 4, "frequency_cm-1": 12, "speed_km_per_s": 1.6, "lifetime_ps": 48, "percent_of_heat": 2.2}, {"branch": 3, "at": "q = (1/7, 1/7, 1/9)", "equivalent_wavevectors": 8, "frequency_cm-1": 30, "speed_km_per_s": 3.3, "lifetime_ps": 6.5, "percent_of_heat": 2.2}], "heat_capacity_weighted_anharmonic_linewidth_percent_of_frequency": 5.4, "cubic_forces_at_classical_thermal_displacements_percent_of_harmonic": 27, "four_phonon_percent_of_heat_carrying_phonons_scattering": 12, "tunnelling_percent_of_conductivity": 24}, "structure": {"origin_choice": 2, "cell": {"a": 9.409, "c": 7.109}, "sites": [["Ba", "8g", 0.25, 0.0255, 0.584], ["Hf", "2a", 0.75, 0.25, 0.75], ["As", "8g", 0.25, 0.5238, 0.0458]], "relaxed_in": "r²SCAN+rVV10", "starting_structure": "a calculated one from the Alexandria database"}, "ground_state": {"method": "r²SCAN+rVV10", "program": "dft", "energy_above_hull_meV_per_atom": 21, "magnetic_order": "none"}, "notes_on_the_results": {"notes": ["The conductivity would be 11% higher without four-phonon scattering, and unchanged in the relaxation-time approximation.", "Our own correction for the longest sound waves, which phono3py's mesh samples poorly, gives 12% of the conductivity.", "The grains' walls are taken to scatter every phonon. The conductivity in grains includes 0.17 W/(m K) of tunnelling, which was calculated again with the walls' scattering added to the modes' widths. The values by axis within one grain include tunnelling.", "Tunnelling isn't calculated again for the mean values without four-phonon scattering and with one isotope of each element, but is held at 0.17 W/(m K).", "By the fitted force constants, the lowest optical mode at Γ is 36 cm⁻¹, moving the atoms mostly perpendicular to c, with 72% of its kinetic energy on Ba and 28% on As; and the lowest mode of the waves that double the cell, at M, is 28 cm⁻¹, moving the atoms mostly along c, with 47% of its kinetic energy on Ba, 36% on As and 17% on Hf. Under 40 cm⁻¹ the fit can be off by tens of cm⁻¹, and can hide a weak instability. A mode can be low because its atoms are heavy, so these shares needn't show which atom is held most loosely.", "At 600 K its phonons are strongly damped. Heat then also shifts their frequencies, which is left out, and can change the value by a third or more.", "A separate calculation of its harmonic spectrum, by frozen waves, found no imaginary mode at its own wavevectors.", "The remaining notes are on the crystal's structure and ground state.", "The crystal lies 21 meV per atom above another structure of this formula, one built by analogy with a form of Ba₄TiAs₄, in space group P-43n.", "At its size, the gap in r²SCAN+rVV10 is typically 20 to 40% too narrow, by our tests, and can be under half the real one."]}, "run_times": {"this_property": ["Drawing of randomly displaced supercells: 1 s on 4 vCPUs (AMD EPYC).", "r²SCAN+rVV10 single point, 70 runs: from 12 s (54 atoms, 4 k-points) to 84 s (90 atoms, 2×2×2 k-mesh) on 16 vCPUs (AMD EPYC), summing to 36 min.", "r²SCAN DFPT permittivity and Born charges with their ground state (18 atoms, 54 k-points, further k-points of its own for the field's response): 41 s on 16 vCPUs (AMD EPYC).", "phono3py and FourPhonon, phonon Boltzmann transport with three-phonon scattering and randomly sampled four-phonon processes, after a fit of force constants to given forces (18 atoms, 441 three-phonon q-points): 2.6 min on 16 vCPUs (Intel Xeon).", "Together these used 10 vCPU-hours."]}}